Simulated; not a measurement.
{"formula": "Ga2Te5", "space_group": "Cmc2_1", "property": "electronic permittivity and Born charges", "method": {"name": "HSE06 perturbation theory, with the ions held, on the structure from r²SCAN+rVV10", "program": "dft", "known_error": "In our tests of HSE06 on 19 crystals without moments, the electronic permittivity was typically 2% from the measured one, and at worst 35% too low."}, "notes": ["The structure's stability wasn't tested in HSE06.", "The values leave out spin–orbit coupling.", "The remaining notes are on the crystal's structure and ground state.", "Without spin–orbit coupling, a narrow gap in r²SCAN+rVV10 of a compound of Sb, Te, Hg or Tl can be too wide as well as too narrow."], "caution": "Some of these results are doubtful; see the notes after them.", "values": {"electronic_permittivity": null, "refractive_index": null, "principal_refractive_indices": null, "birefringence": null, "reflectance_below_the_gap": null, "electronic_polarisability_Å3_per_formula_unit": null, "electronic_permittivity_tensor": null, "born_charges_e": null}, "structure": {"cell": {"a": 4.163, "b": 16.073, "c": 13.551}, "sites": [["Ga", "4a", 0, 0.0042, 0], ["Ga", "4a", 0, 0.3868, 0.343], ["Te", "4a", 0, 0.014, 0.802], ["Te", "4a", 0, 0.1442, 0.5707], ["Te", "4a", 0, 0.239, 0.2692], ["Te", "4a", 0, 0.3083, 0.9193], ["Te", "4a", 0, 0.3969, 0.5416]], "relaxed_in": "r²SCAN+rVV10", "starting_structure": "a guess, made by putting other elements into another crystal's structure, and relaxing or resizing it with learned potentials"}, "ground_state": {"method": "r²SCAN+rVV10", "program": "dft", "energy_above_hull_meV_per_atom": 8, "magnetic_order": "none"}, "notes_on_the_results": {"notes": ["Those differ slightly, which adds to the error of any difference between the runs, and can by itself fail a check.", "The numbers that follow are only as calculated, and are too unsure to count as results. The response to a field didn't converge with the k-points of our usual mesh, and no finer one was run.", "Electronic permittivity ε∞, with the ions held: 15.62 along a, 8.65 along b and 9.21 along c, with a mean of 11.16. Well below the gap and above the vibrations, the mean gives a refractive index of 3.341, and the birefringence is 1.012. Light that passes straight through the layers has indices of 2.941 and 3.952, which differ by 1.012.", "Born charges in e, as means over directions, with their range over an element's sites: Ga +2.31 to +2.40, Te −2.89 to +3.73.", "Where the gap without exact exchange is narrow or closed, as it is here, HSE06's electronic permittivity can be far off.", "The remaining notes are on the crystal's structure and ground state.", "The crystal lies 8 meV per atom above another structure of this formula, one from the Materials Project in space group I4/m."]}, "run_times": {"this_property": ["HSE06 single point (14 atoms, 20 k-points): 62 s on 16 vCPUs (Intel Xeon).", "HSE06 DFPT permittivity and Born charges with their ground state (14 atoms, 20 k-points): 30 min on 32 vCPUs (Intel Xeon).", "r²SCAN DFPT permittivity and Born charges with their ground state (14 atoms, 20 k-points): 4.5 min on 16 vCPUs (Intel Xeon).", "r²SCAN DFPT permittivity and Born charges with their ground state (14 atoms, 81 k-points, 144-point k-mesh for the density and further k-points of its own for the field's response): 1.8 min on 16 vCPUs (AMD EPYC).", "Together these used 18 vCPU-hours."]}}